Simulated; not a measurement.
{"formula": "C17H8Br2F4O2", "space_group": "P-1", "property": "relaxed structure and formation energy", "method": {"name": "r²SCAN+rVV10", "program": "dft", "known_error": "On molecular and organic crystals with hydrogen in our tests, none with a Hubbard U, it put 14 formation energies 0.1 eV per atom below their measured enthalpies, and made volumes 5% too small, on average. Its competing phases and elements may have used any of our builds. Put on one zero, their energies agreed within 0.13 meV per atom in nine of ten, but about one magnetic run in fifty ended in another state."}, "notes": ["The hull is built from a list of measured and predicted phases of these elements, in the same method. Most of those were relaxed by a learned potential and then loosely by DFT, which in a few left the potential's cell as it was.", "The formation energy leaves out zero-point energy, which matters with so much hydrogen.", "The cohesive energy is relative to free atoms, and not to free molecules.", "An organic compound can lie far above the hull and still keep, since its bonds change only over high barriers.", "The groups are judged by their atoms' distances, and leave out bonds to metals.", "A label such as C1 counts that element's sites, in the structure's order.", "The formation energy is relative to graphite, H₂ molecules, O₂ molecules, solid Br₂ and F₂ molecules.", "Our list of phases has no other structure of this formula, so none was compared."], "caution": "Some of these results are doubtful; see the notes after them.", "structure": {"cell": {"a": 3.803, "b": 13.096, "c": 15.131, "alpha": 93.27, "beta": 97.17, "gamma": 93.41}, "sites": [["C", "2i", 0.011, 0.2411, 0.4176], ["C", "2i", 0.0193, 0.7317, 0.6705], ["C", "2i", 0.0873, 0.72, 0.4234], ["C", "2i", 0.0619, 0.1817, 0.601], ["C", "2i", 0.0677, 0.1568, 0.6955], ["C", "2i", 0.103, 0.6929, 0.517], ["C", "2i", 0.1654, 0.1446, 0.444], ["C", "2i", 0.1559, 0.6391, 0.693], ["C", "2i", 0.182, 0.1207, 0.538], ["C", "2i", 0.2373, 0.6002, 0.5402], ["C", "2i", 0.2618, 0.5726, 0.6277], ["C", "2i", 0.3405, 0.9298, 0.0499], ["C", "2i", 0.3515, 0.4362, 0.0569], ["C", "2i", 0.3776, 0.9039, 0.9615], ["C", "2i", 0.4267, 0.5394, 0.0836], ["C", "2i", 0.4223, 0.3973, 0.9742], ["C", "2i", 0.4612, 0.0262, 0.0891], ["H", "2i", 0.0665, 0.2172, 0.279], ["H", "2i", 0.2004, 0.844, 0.2855], ["H", "2i", 0.1724, 0.0825, 0.7066], ["H", "2i", 0.1771, 0.6183, 0.7617], ["H", "2i", 0.224, 0.2163, 0.74], ["H", "2i", 0.299, 0.0495, 0.5548], ["H", "2i", 0.3187, 0.5512, 0.4876], ["H", "2i", 0.3652, 0.5, 0.6453], ["O", "2i", 0.1983, 0.6637, 0.367], ["O", "2i", 0.2804, 0.0852, 0.3902], ["Br", "2i", 0.323, 0.5926, 0.194], ["Br", "2i", 0.3964, 0.0611, 0.2073], ["F", "2i", 0.182, 0.8616, 0.0965], ["F", "2i", 0.2052, 0.3729, 0.1101], ["F", "2i", 0.2517, 0.8118, 0.9256], ["F", "2i", 0.3371, 0.2989, 0.9505]], "relaxed_in": "r²SCAN+rVV10", "before_relaxation": {"source": "a measured one from the Crystallography Open Database", "space_group": "P-1", "cell": {"a": 3.898, "b": 13.302, "c": 15.231, "alpha": 93.63, "beta": 96.89, "gamma": 93.36}, "sites": [["C", "2i", 0.0086, 0.2397, 0.4183], ["C", "2i", 0.0257, 0.736, 0.6691], ["C", "2i", 0.0732, 0.7183, 0.4226], ["C", "2i", 0.0763, 0.1855, 0.602], ["C", "2i", 0.0944, 0.1638, 0.6972], ["C", "2i", 0.101, 0.6931, 0.517], ["C", "2i", 0.162, 0.1457, 0.4445], ["C", "2i", 0.1634, 0.6455, 0.6927], ["C", "2i", 0.1867, 0.1237, 0.54], ["C", "2i", 0.2372, 0.6035, 0.5402], ["C", "2i", 0.2659, 0.5791, 0.6285], ["C", "2i", 0.3386, 0.9307, 0.0472], ["C", "2i", 0.3514, 0.4362, 0.0541], ["C", "2i", 0.3833, 0.9066, 0.96], ["C", "2i", 0.4206, 0.5367, 0.0829], ["C", "2i", 0.4278, 0.3997, 0.9724], ["C", "2i", 0.4538, 0.0242, 0.0882], ["H", "2i", 0.0434, 0.2199, 0.2875], ["H", "2i", 0.1336, 0.8368, 0.2849], ["H", "2i", 0.1862, 0.0991, 0.7052], ["H", "2i", 0.1864, 0.6298, 0.7517], ["H", "2i", 0.2423, 0.215, 0.7327], ["H", "2i", 0.283, 0.0646, 0.5572], ["H", "2i", 0.3093, 0.5596, 0.4972], ["H", "2i", 0.3538, 0.5184, 0.6443], ["O", "2i", 0.1756, 0.6615, 0.3666], ["O", "2i", 0.2713, 0.0861, 0.3914], ["Br", "2i", 0.3116, 0.5865, 0.193], ["Br", "2i", 0.3847, 0.0567, 0.2058], ["F", "2i", 0.1766, 0.8624, 0.0916], ["F", "2i", 0.2036, 0.3721, 0.1055], ["F", "2i", 0.2644, 0.8156, 0.9223], ["F", "2i", 0.3507, 0.3025, 0.9467]]}}, "values": {"formation_energy_eV_per_atom": -0.301, "energy_above_hull_meV_per_atom": 319, "cohesive_energy_eV_per_atom": 5.21, "band_gap_eV": 1.64, "gap_is_direct": true, "least_direct_gap_eV": 1.64, "density_g_per_cm3": 2.14, "volume_Å3_per_atom": 11.28, "magnetic_order": "none", "covalent_groups_of_non_metals_per_formula_unit": {"C11H8O2": 1, "C6Br2F4": 1}, "dimensions_of_bonding": 0, "is_polar": false, "nearest_neighbours_Å": {"C–H": 1.08, "C–O": 1.23, "C–F": 1.33, "C–C": 1.35, "C–Br": 1.87}, "neighbours": {"C1, C4 and C6": "3 C at 1.35 to 1.48 Å", "C2, C8, C9, C10 and C11": "1 H at 1.08 to 1.09 Å and 2 C at 1.35 to 1.47 Å (C–C–C 120 to 123°)", "C3 and C7": "1 O at 1.23 Å and 2 C at 1.47 to 1.48 Å", "C5": "3 H at 1.09 Å and 1 C at 1.48 Å", "C12, C13, C14 and C16": "1 F at 1.33 Å and 2 C at 1.39 Å", "C15 and C17": "2 C at 1.39 Å (118 to 119° apart) and 1 Br at 1.87 Å", "H1, H2, H3, H4, H5, H6, H7 and H8": "1 C at 1.08 to 1.09 Å", "O1 and O2": "1 C at 1.23 Å", "Br1 and Br2": "1 C at 1.87 Å", "F1, F2, F3 and F4": "1 C at 1.33 Å"}, "lowest_mixture_of_other_formulas": [{"formula": "C", "share_of_atoms": 0.515}, {"formula": "(H3O)(HF)F", "space_group": "P2_1/c", "share_of_atoms": 0.424, "formation_energy_eV_per_atom": -1.46, "structure_is_from": "the Materials Project"}, {"formula": "Br2", "share_of_atoms": 0.061}], "energy_above_that_mixture_meV_per_atom": 319}, "measured": ["Measured at 100 K: a = 3.898 Å, b = 13.302 Å, c = 15.231 Å, α = 93.63°, β = 96.89° and γ = 93.36° (Zhu et al., CrystEngComm, 2016; COD 7225839). The relaxed volume is 4.6% smaller. In the measured cell, the relaxed fractional coordinates put every atom but H within 0.14 Å of its measured place, and every H within 0.28 Å. A measured place of H is often rough, above all where it was found with X-rays, which hardly see H and put it too near the atom that it is bonded to."], "notes_on_the_results": {"notes": ["DFT reaches this structure both by itself and after a learned potential has taken the relaxation's first steps. No distortion of lower symmetry was looked for, except any that an order of spins or orbitals brings, so the crystal may be unstable against one.", "The strongest bonds, judged by their lengths, form separate C₁₁H₈O₂ and C₆Br₂F₄ groups, and the shortest contact between those is H–H at 2.00 Å. That joins two of one kind of part, and not parts of different kinds. Between atoms other than H it is F–F at 2.79 Å.", "No moments survive from a start with parallel spins.", "The band gap is direct, at the zone-boundary point k = (0, 0, 0.5). Here k is in the reciprocal axes of the conventional cell.", "In our tests on crystals of molecules, so narrow a gap in r²SCAN+rVV10 was typically 25 to 40% narrower than HSE06's, which may itself be too narrow."]}, "run_times": {"relaxation_and_ground_state": ["The learned potential PET-MAD, first guess at the structure, which DFT may not use (66 atoms): 74 s on 4 vCPUs (AMD EPYC).", "r²SCAN+rVV10 single point, 2 runs (66 atoms, spin-polarised): 14 s (16 k-points) and 15 s (12 k-points) on 16 vCPUs (AMD EPYC).", "r²SCAN+rVV10 relaxation, 4 runs (66 atoms): from 12 s (16 k-points, 2 steps) to 46 s (16 k-points, 14 steps) on 16 vCPUs (AMD EPYC), summing to 1.7 min.", "r²SCAN+rVV10 single point with band energies, 2 runs (66 atoms, 16 k-points): 9 s (bands at 7 k-points) and 21 s (bands at 60 k-points) on 16 vCPUs (AMD EPYC).", "Together these used 47 vCPU-minutes."]}}